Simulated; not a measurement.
{"formula": "LiMnAs", "space_group": "P4/nmm", "property": "dielectric response", "method": {"name": "r²SCAN finite displacements for the vibrations and the Born charges, by forces and Berry phases, and HSE06 perturbation theory for the electronic permittivity, at 0 K, in its magnetic order", "program": "dft", "known_error": "In our tests of this method on magnetic insulators in which HSE06 gave a value, most of them with a U, the electronic permittivity was typically 5% from the measured one (12 crystals, whose mean errors reached 10%), and the static one typically 7% (15, many measured at room temperature, whose mean errors reached 21%)."}, "notes": ["Perturbation theory here doesn't take r²SCAN with spin, so the electronic permittivity is HSE06's, on the same structure.", "The indices and the reflectance, at normal incidence, hold well below the gap and above the vibrations, and the polarisability is by Clausius and Mossotti's relation. A single permittivity is a mean over directions, and the single index and the reflectance follow from the mean electronic permittivity. The principal indices are listed lowest first, and the birefringence is their spread.", "Tensors have x along a and y in the plane of a and b, and a Born tensor is that of the atom at its site's listed position, with a row for each direction of the field.", "The listed frequencies are harmonic, at Γ and transverse, with each degenerate set given once. Stability away from Γ wasn't calculated.", "The remaining notes are on the crystal's structure and ground state.", "r²SCAN can choose the wrong magnetic order, or give one to a crystal that really has none."], "caution": "Some of these results are doubtful; see the notes after them.", "values": {"static_permittivity": 11.1, "electronic_permittivity": 7.81, "ionic_permittivity": 3.33, "refractive_index": 2.79, "principal_refractive_indices": [2.64, 2.868, 2.868], "birefringence": 0.228, "reflectance_below_the_gap": 0.224, "electronic_polarisability_Å3_per_formula_unit": 9.03, "static_permittivity_tensor": [[11.5, 0, 0], [0, 11.5, 0], [0, 0, 10.4]], "electronic_permittivity_tensor": [[8.23, 0, 0], [0, 8.23, 0], [0, 0, 6.97]], "born_charges_e": [{"site": "Li", "mean": 1.08, "tensor": [[0.88, 0, 0], [0, 0.88, 0], [0, 0, 1.49]]}, {"site": "Mn", "mean": 1.19, "tensor": [[1.52, 0, 0], [0, 1.52, 0], [0, 0, 0.54]]}, {"site": "As", "mean": -2.27, "tensor": [[-2.4, 0, 0], [0, -2.4, 0], [0, 0, -2.03]]}], "infrared_active_frequencies_cm-1": [189, 239, 258, 353], "permittivity_that_each_adds": [0.23, 0.43, 1.95, 0.72], "other_optical_frequencies_cm-1": [115, 152, 183, 215, 304, 343], "highest_polar_longitudinal_frequency_cm-1": 409}, "structure": {"origin_choice": 2, "cell": {"a": 4.218, "c": 6.122}, "sites": [["Li", "2a", 0.75, 0.25, 0], ["Mn", "2b", 0.75, 0.25, 0.5], ["As", "2c", 0.25, 0.25, 0.2617]], "relaxed_in": "r²SCAN", "starting_structure": "a measured one from the Crystallography Open Database"}, "ground_state": {"method": "r²SCAN", "program": "dft", "energy_above_hull_meV_per_atom": 0, "magnetic_order": "antiferromagnetic"}, "notes_on_the_results": {"notes": ["Of the 3.33 that the ions add to the mean permittivity, 1.95 comes from the vibration at 258 cm⁻¹ (kinetic energy 70% Li and 23% As), 0.72 from that at 353 cm⁻¹ (93% Li) and 0.43 from that at 239 cm⁻¹ (54% Mn and 45% As). The lowest vibration that adds 0.1 or more is at 189 cm⁻¹ (53% Mn, 24% Li and 22% As), and adds 0.23. The polar vibrations' mean frequency, weighted by what each adds and taken over inverse squares, is 261 cm⁻¹.", "The lowest optical vibration's kinetic energy is 67% As and 32% Mn, and the highest one's 93% Li.", "Where the gap without exact exchange is narrow or closed, as it is here, HSE06's electronic permittivity can be far off.", "Whether it has a gap depends on its magnetic state, since it is a metal in at least one other that was tried.", "The structure's symmetry forbids piezoelectricity.", "For comparison, the crystal was relaxed again and calculated wholly in PBEsol, with a U of 3.9 eV on Mn. Its volume there is 3.2% larger. Its gap on the k-mesh is then 1.16 eV. That gives a mean electronic permittivity of 8.70 and a static one of 12.6, with the lowest vibration at 114 cm⁻¹. That relaxation, and any run in PBEsol with phonons or Berry phases, count in this record's times, but not in its values.", "The remaining notes are on the crystal's structure and ground state.", "Without a U, the gap in r²SCAN of a compound with moments on an open d shell can be several times too narrow."]}, "run_times": {"this_property": ["r²SCAN finite-difference Γ-point phonons with their ground state (12 atoms, 128 k-points, spin-polarised): 98 s on 16 vCPUs (Intel Xeon).", "r²SCAN single point with Berry-phase polarisation (12 atoms, 243 k-points, spin-polarised): 16 s on 4 vCPUs (Intel Xeon).", "r²SCAN single point with Berry-phase polarisation, 7 runs (12 atoms, 243 k-points, spin-polarised): 21 to 55 s each on 16 vCPUs (Intel Xeon), summing to 3.6 min.", "HSE06 single point (12 atoms, 36 k-points, spin-polarised): 29 s on 16 vCPUs (Intel Xeon).", "HSE06 DFPT permittivity and Born charges with their ground state (12 atoms, 36 k-points, further k-points of its own for the field's response, spin-polarised): 4.7 min on 32 vCPUs (Intel Xeon).", "PBEsol+U single point, 2 runs (12 atoms, spin-polarised): 8 s (50 k-points) and 10 s (243 k-points) on 4 vCPUs (AMD EPYC).", "PBEsol+U relaxation (12 atoms, 50 k-points, spin-polarised, 6 steps): 14 s on 4 vCPUs (AMD EPYC).", "PBEsol+U single point with band energies, 2 runs (12 atoms, 243 k-points, spin-polarised): 14 s (bands at 6 k-points) and 23 s (bands at 41 k-points) on 4 vCPUs (AMD EPYC).", "PBEsol+U DFPT Γ-point phonons, permittivity and Born charges with their ground state (12 atoms, 100 k-points, further k-points of its own for the field's response, spin-polarised): 64 s on 16 vCPUs (Intel Xeon).", "Together these used 4.4 vCPU-hours."]}}